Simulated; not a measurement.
{"formula": "K4PdAs2S8", "space_group": "P-1", "property": "Bader charges", "method": {"name": "r²SCAN+rVV10, with Bader's analysis of the density", "program": "our DFT code", "known_error": "In our tests on over 100 crystals, our DFT code's and VASP's mean charges of an element differed by 0.01 e in the median, and by about 0.3 e at most, in perchlorates, where our DFT code's match a calculation with all the electrons."}, "notes": ["Sites are numbered by element in the order of the structure's list, and are given only where an element's atoms differ by 0.05 e or more.", "A Bader charge is not an oxidation state: in a salt it's usually smaller, and in an alloy it also counts how the atoms share the space.", "Our own script averages the atoms' charges, and gives any maximum of the density on a bond between two like atoms of a non-metal or metalloid to those atoms.", "The remaining notes are on the crystal's structure and ground state.", "The gap in r²SCAN+rVV10 is typically 20 to 30% too narrow, by our tests."], "structure": {"cell": {"a": 6.366, "b": 6.894, "c": 9.089, "alpha": 88.05, "beta": 82.96, "gamma": 84.06}, "sites": [["K", "2i", 0.2477, 0.7902, 0.5292], ["K", "2i", 0.2985, 0.3394, 0.1378], ["Pd", "1a", 0, 0, 0], ["As", "2i", 0.1717, 0.2782, 0.7359], ["S", "2i", 0.1497, 0.8136, 0.1902], ["S", "2i", 0.2133, 0.5531, 0.8238], ["S", "2i", 0.2476, 0.266, 0.4994], ["S", "2i", 0.331, 0.0377, 0.8615]], "relaxed_in": "r²SCAN+rVV10", "starting_structure": "a calculated one from the Open Quantum Materials Database"}, "values": {"mean_charges_e": {"K": 0.83, "Pd": 0.36, "As": 1.17, "S": -0.76}, "charges_of_unlike_sites_e": {"S1": -0.66, "S2": -0.82, "S3": -0.9, "S4": -0.64}, "mean_basin_volumes_Å3": {"K": 21.5, "Pd": 19.4, "As": 14.7, "S": 32.4}}, "ground_state": {"method": "r²SCAN+rVV10", "program": "our DFT code", "energy_above_hull_meV_per_atom": 0, "magnetic_order": "none"}, "run_times": {"this_property": ["Our DFT code, r²SCAN+rVV10 single point with Bader charges (15 atoms, 108 k-points): 16 s on 16 vCPUs (Intel Xeon)."]}}